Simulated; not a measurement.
{"material": "amorphous SiO₂/largely crystalline HfO₂ with an oxide layer of 75% Ge and 25% Sr", "family": "dipole layers between amorphous silica and largely crystalline hafnia", "design": {"dopant": "Ge", "codopant": "Sr", "share": 25}, "added_cations_1e14_per_cm2": {"Ge": 5.44, "Sr": 1.81}, "method": "Learned potentials made this structure. NEP89 quenched the two films, and PET-MAD relaxed them, and then, with every mass set to 25 u, melted the middle of the stack at 5000 K, held it at 3200 K for 4.5 ps, cooled it to 1400 K in 9 ps and then to 100 K, and relaxed it. r²SCAN at 500 eV (PAW, Γ point, dipole correction) then relaxed it for up to 12 steps, towards 0.12 eV/Å. Atoms tagged 0 stayed where the potentials put them, and those tagged 2 moved as one body. The undoped stacks' and crystalline oxides' values were calculated beforehand in the DFT code, with the same PAW files. A threshold shift is the vacuum step of a blank, which is the same stack with a layer of HfO₂, less this stack's.", "check_against_measurements": "This method missed its check: for six elements, differences between mean shifts were 0.32 V off, where 0.25 was allowed and predicting no change gives 0.44. That supports a large change's direction, and not its size. The other quantities are unchecked. No measured shift was compared for Ge. Measured with Sr alone, in other stacks: the most negative of five caps of unknown dose (Kirsch et al., Applied Physics Letters, 2008), whose shifts were 0.25 to 0.6 V in size (Sivasubramani et al., VLSI Symposium 2007).", "limits": "There is no silicon channel, gate metal or fixed charge, and the layer was put at the interface by hand. The potentials have no explicit long-range electrostatics. PET-MAD's energies favour large dipoles more than r²SCAN's do, so it probably exaggerates differences between layers. The slab's free faces can set its gap. The melt's height is fixed by an assumed volume for each oxide, which the added thickness mostly repeats.", "note": "This is one small glass. Its step scatters from glass to glass by 0.6 to 1.2 V, depending on the layer, so only the mean of many is a prediction. A state's shares are as the DFT code divides it among the atoms, and another division would give other shares.", "zero_of_the_shifts": "The blank only adds HfO₂ to HfO₂, which should shift nothing, yet its vacuum step lies 0.26 ± 0.05 V from that of the stack with no layer, for an unknown cause. So the zero of these shifts is unsure by about that much, and those from the blank were mostly more negative than the measured ones.", "threshold_shift_of_all_cells_V": {"mean": -0.5, "standard_error": 0.07, "cells": 128, "mean_from_the_stack_with_no_layer": -0.235}, "r2SCAN": {"vacuum_step_hafnia_less_silica_eV": -1.091, "slab_gap_eV": 4.294, "highest_filled_state_shares": {"Si": 0.0, "O": 0.96, "Hf": 0.02, "Ge": 0.01, "Sr": 0.0}, "lowest_empty_state_shares": {"Si": 0.04, "O": 0.57, "Hf": 0.17, "Ge": 0.2, "Sr": 0.02}, "threshold_shift_V": -0.314, "largest_force_left_eV_per_angstrom": 0.049, "dopants": {"Ge": {"effective_coordination_number": 3.99, "oxygen_bond_angstrom": 1.755, "share_of_its_oxygens_on_Si": 0.16, "share_of_its_oxygens_on_Hf": 0.58}, "Sr": {"effective_coordination_number": 5.15, "oxygen_bond_angstrom": 2.553, "share_of_its_oxygens_on_Si": 0.5, "share_of_its_oxygens_on_Hf": 0.3}}, "Si_O_Si_bridges": 47, "oxygens_on_one_Si": 3, "O_O_bonds": 0}, "structure_from_the_learned_potentials": {"cell_angstrom": [10.5, 10.5, 29.0], "elements": "Si O Si O O Si Si O Si O O O O Si O Si O O O O Si O Si O O Si Si Si O O O O Si O O Si O O O Si O O O Si O Si O O O O O O O Si Si O O O O O O O Si Si Si O Si O O Si O O O Hf O O O Hf Hf O Hf O O O O O O O O O O Hf O O O Hf O O O Hf O O O O O Hf O O O Hf O Hf O Hf Hf O Hf O O O O O Hf Hf O Hf Hf O O O Hf O Hf Hf O O Hf O O O Hf O Hf Hf O Ge Ge O O Sr O O Ge Ge Sr O O O O Ge O Ge O O O O", "tags": "0000110001101111111110100001111010101101010011010100110011100000000011001221112122121221222111111121221122212212212212111222111122122112212221111111111111111111111111", "positions_angstrom": [[4.75, 7.036, 8.618], [2.42, 5.132, 5.872], [0.911, 1.338, 6.137], [9.968, 1.146, 5.368], [8.353, 0.474, 11.936], [7.298, 5.623, 9.267], [4.015, 5.354, 6.249], [6.361, 6.863, 8.828], [9.177, 10.267, 5.801], [10.453, 8.082, 10.157], [3.638, 0.986, 16.312], [8.077, 5.046, 7.97], [1.758, 3.967, 12.496], [4.212, 0.699, 10.994], [6.316, 4.492, 9.937], [0.536, 8.475, 11.681], [2.939, 4.313, 10.28], [0.13, 7.948, 13.168], [4.52, 0.915, 9.412], [2.219, 8.767, 9.202], [1.655, 4.666, 9.37], [4.184, 5.686, 7.858], [3.063, 8.435, 10.543], [8.884, 2.545, 8.082], [4.571, 6.675, 5.461], [6.017, 2.934, 6.224], [1.333, 4.062, 6.465], [7.023, 1.138, 11.309], [2.043, 7.826, 11.644], [0.389, 10.086, 11.859], [3.529, 9.788, 11.23], [9.097, 10.41, 7.441], [0.254, 3.756, 11.796], [2.568, 8.235, 5.48], [3.248, 1.911, 11.46], [8.727, 3.839, 7.109], [9.541, 0.528, 19.331], [7.082, 1.084, 9.686], [7.56, 3.459, 6.02], [8.354, 5.745, 12.09], [10.188, 4.301, 6.472], [6.946, 2.68, 11.761], [1.618, 2.688, 5.631], [0.97, 7.788, 8.833], [1.39, 6.228, 9.006], [9.887, 0.774, 11.45], [4.386, 8.223, 7.557], [10.332, 2.216, 12.033], [6.209, 0.022, 7.476], [9.857, 0.8, 9.854], [0.701, 8.116, 7.299], [10.209, 9.089, 5.28], [0.377, 4.089, 10.214], [3.169, 3.512, 11.703], [6.171, 10.5, 5.846], [0.667, 1.459, 7.736], [8.295, 6.057, 10.494], [4.656, 4.093, 12.051], [4.199, 7.373, 10.104], [5.818, 1.536, 5.385], [7.659, 10.104, 5.271], [1.819, 3.884, 7.987], [4.148, 8.184, 5.935], [5.887, 1.155, 8.586], [1.2, 8.951, 5.994], [4.926, 4.071, 5.832], [9.696, 1.158, 8.327], [5.078, 9.391, 5.345], [9.643, 4.782, 12.395], [6.153, 4.05, 11.472], [1.77, 10.483, 6.006], [5.759, 2.565, 7.795], [6.75, 7.741, 20.132], [4.374, 2.463, 23.305], [0.374, 9.466, 21.717], [6.771, 4.189, 20.124], [4.294, 0.56, 19.895], [5.713, 9.469, 19.592], [7.04, 7.712, 22.202], [2.859, 3.849, 16.342], [4.376, 5.961, 23.304], [3.231, 0.713, 23.727], [9.242, 2.666, 17.985], [5.673, 7.711, 23.675], [4.313, 4.311, 19.918], [0.376, 5.965, 21.716], [5.624, 9.465, 21.718], [4.825, 9.31, 14.852], [0.421, 4.212, 23.672], [8.15, 2.462, 21.913], [8.152, 5.963, 21.912], [2.93, 4.315, 18.389], [4.276, 7.862, 19.635], [9.574, 7.824, 19.032], [1.529, 0.759, 20.075], [5.437, 6.072, 19.632], [4.494, 9.674, 17.775], [1.474, 7.642, 20.067], [8.48, 4.213, 23.724], [0.123, 6.022, 19.479], [5.621, 2.464, 21.718], [3.232, 7.714, 23.726], [1.213, 1.981, 17.862], [1.702, 9.425, 18.171], [0.371, 2.462, 21.714], [9.625, 2.462, 23.301], [3.229, 4.213, 23.729], [6.184, 7.601, 16.459], [5.671, 4.212, 23.674], [9.628, 9.462, 23.305], [6.804, 0.774, 19.988], [9.625, 5.962, 23.302], [0.424, 0.714, 23.674], [7.936, 4.209, 18.46], [1.789, 4.213, 22.201], [2.902, 9.464, 21.914], [2.915, 0.635, 18.448], [5.624, 5.962, 21.717], [7.338, 9.448, 18.188], [10.243, 5.949, 14.889], [1.503, 4.078, 19.897], [8.482, 0.715, 23.729], [4.376, 9.463, 23.303], [7.039, 0.713, 22.203], [6.947, 5.975, 18.28], [0.243, 9.427, 19.602], [7.89, 7.639, 17.519], [3.767, 2.468, 18.4], [2.899, 2.464, 21.916], [2.903, 5.962, 21.915], [5.353, 2.459, 19.679], [5.672, 0.714, 23.676], [1.788, 0.712, 22.2], [2.847, 7.626, 18.222], [3.798, 2.887, 14.052], [8.151, 9.463, 21.921], [1.79, 7.713, 22.2], [4.607, 6.274, 14.424], [8.482, 7.71, 23.728], [0.423, 7.714, 23.673], [7.038, 4.213, 22.2], [9.485, 4.311, 19.837], [7.93, 0.925, 17.835], [0.073, 2.417, 19.579], [1.358, 1.475, 15.165], [4.748, 7.634, 15.473], [5.06, 10.392, 16.203], [4.118, 5.917, 18.032], [7.812, 4.382, 16.08], [2.253, 5.648, 14.762], [9.379, 0.701, 16.399], [5.618, 0.531, 11.802], [0.134, 1.886, 16.396], [9.47, 4.844, 16.041], [5.752, 4.233, 14.787], [0.064, 3.549, 15.736], [6.539, 0.726, 16.292], [1.569, 5.992, 18.068], [8.867, 8.093, 15.778], [2.882, 2.331, 15.381], [8.245, 7.0, 13.096], [9.425, 7.414, 14.32], [6.664, 2.615, 18.115], [3.118, 7.626, 16.218], [6.956, 5.011, 12.499], [9.426, 5.679, 17.622]]}, "structure_after_r2SCAN": {"cell_angstrom": [10.5, 10.5, 29.0], "elements": "Si O Si O O Si Si O Si O O O O Si O Si O O O O Si O Si O O Si Si Si O O O O Si O O Si O O O Si O O O Si O Si O O O O O O O Si Si O O O O O O O Si Si Si O Si O O Si O O O Hf O O O Hf Hf O Hf O O O O O O O O O O Hf O O O Hf O O O Hf O O O O O Hf O O O Hf O Hf O Hf Hf O Hf O O O O O Hf Hf O Hf Hf O O O Hf O Hf Hf O O Hf O O O Hf O Hf Hf O Ge Ge O O Sr O O Ge Ge Sr O O O O Ge O Ge O O O O", "tags": "0000110001101111111110100001111010101101010011010100110011100000000011001221112122121221222111111121221122212212212212111222111122122112212221111111111111111111111111", "positions_angstrom": [[4.75, 7.036, 8.618], [2.42, 5.132, 5.872], [0.911, 1.338, 6.137], [9.968, 1.146, 5.368], [8.293, 0.436, 11.925], [7.292, 5.624, 9.236], [4.015, 5.354, 6.249], [6.361, 6.863, 8.828], [9.177, 10.267, 5.801], [10.446, 8.141, 10.133], [3.249, 1.108, 15.732], [8.077, 5.046, 7.97], [1.566, 4.015, 12.467], [4.144, 0.728, 10.935], [6.334, 4.473, 9.868], [0.513, 8.575, 11.639], [2.841, 4.297, 10.396], [0.032, 8.049, 13.104], [4.504, 0.878, 9.36], [2.222, 8.763, 9.217], [1.635, 4.648, 9.398], [4.184, 5.686, 7.858], [3.073, 8.42, 10.552], [8.884, 2.545, 8.082], [4.571, 6.675, 5.461], [6.017, 2.934, 6.224], [1.333, 4.062, 6.465], [7.001, 1.201, 11.317], [2.01, 7.883, 11.67], [0.391, 10.181, 11.839], [3.642, 9.741, 11.21], [9.097, 10.41, 7.441], [0.11, 3.818, 11.731], [2.568, 8.235, 5.48], [3.045, 1.846, 11.278], [8.727, 3.839, 7.109], [9.184, 0.621, 18.794], [7.057, 1.091, 9.697], [7.56, 3.459, 6.02], [8.261, 5.849, 12.009], [10.188, 4.301, 6.472], [7.11, 2.759, 11.71], [1.618, 2.688, 5.631], [0.97, 7.788, 8.833], [1.385, 6.229, 9.021], [9.815, 0.814, 11.442], [4.386, 8.223, 7.557], [10.148, 2.293, 11.979], [6.209, 0.022, 7.476], [9.815, 0.79, 9.847], [0.701, 8.116, 7.299], [10.209, 9.089, 5.28], [0.268, 4.121, 10.146], [3.092, 3.397, 11.848], [6.171, 10.5, 5.846], [0.667, 1.459, 7.736], [8.291, 6.109, 10.416], [4.688, 3.942, 11.911], [4.167, 7.322, 10.1], [5.818, 1.536, 5.385], [7.659, 10.104, 5.271], [1.819, 3.884, 7.987], [4.148, 8.184, 5.935], [5.887, 1.155, 8.586], [1.2, 8.951, 5.994], [4.926, 4.071, 5.832], [9.696, 1.158, 8.327], [5.078, 9.391, 5.345], [9.543, 4.892, 12.352], [6.181, 4.043, 11.403], [1.77, 10.483, 6.006], [5.759, 2.565, 7.795], [6.397, 7.834, 19.548], [3.996, 2.552, 22.813], [-0.004, 9.556, 21.224], [6.366, 4.259, 19.652], [3.883, 0.671, 19.429], [5.32, 9.609, 19.097], [6.662, 7.802, 21.71], [2.61, 3.995, 15.756], [3.998, 6.051, 22.812], [2.853, 0.803, 23.234], [8.908, 2.776, 17.494], [5.295, 7.8, 23.182], [3.898, 4.39, 19.414], [-0.002, 6.054, 21.224], [5.246, 9.555, 21.226], [4.512, 9.4, 14.369], [0.043, 4.302, 23.179], [7.772, 2.552, 21.421], [7.774, 6.052, 21.419], [2.54, 4.374, 17.872], [3.9, 7.972, 19.106], [9.194, 7.933, 18.653], [1.154, 0.863, 19.577], [5.013, 6.153, 19.135], [4.162, 9.9, 17.275], [1.111, 7.725, 19.574], [8.102, 4.302, 23.232], [-0.247, 6.098, 19.031], [5.243, 2.553, 21.226], [2.854, 7.803, 23.234], [0.886, 2.134, 17.364], [1.344, 9.526, 17.69], [-0.007, 2.551, 21.222], [9.247, 2.551, 22.809], [2.851, 4.303, 23.237], [5.786, 7.758, 16.134], [5.293, 4.301, 23.182], [9.25, 9.551, 22.812], [6.405, 0.886, 19.538], [9.247, 6.051, 22.809], [0.046, 0.803, 23.181], [7.569, 4.287, 18.031], [1.411, 4.302, 21.708], [2.524, 9.553, 21.422], [2.551, 0.744, 17.94], [5.246, 6.052, 21.225], [6.951, 9.63, 17.735], [9.941, 6.202, 14.725], [1.129, 4.162, 19.401], [8.104, 0.804, 23.237], [3.998, 9.552, 22.811], [6.661, 0.802, 21.711], [6.501, 5.989, 17.796], [-0.119, 9.537, 19.12], [7.462, 7.745, 17.268], [3.453, 2.557, 17.845], [2.521, 2.553, 21.424], [2.525, 6.051, 21.422], [4.982, 2.544, 19.193], [5.294, 0.804, 23.184], [1.41, 0.802, 21.707], [2.432, 7.695, 17.752], [3.456, 2.887, 13.52], [7.773, 9.553, 21.428], [1.412, 7.802, 21.708], [4.289, 6.376, 14.045], [8.104, 7.8, 23.236], [0.045, 7.804, 23.18], [6.66, 4.302, 21.708], [9.107, 4.371, 19.416], [7.569, 1.032, 17.273], [-0.289, 2.508, 19.104], [0.936, 1.65, 14.653], [4.418, 7.757, 15.063], [4.697, 10.541, 15.67], [3.703, 5.991, 17.533], [7.491, 4.48, 15.666], [1.861, 5.986, 14.23], [9.014, 0.871, 15.85], [5.528, 0.774, 11.806], [-0.247, 2.068, 15.928], [9.126, 4.998, 15.686], [5.353, 4.326, 14.582], [-0.234, 3.755, 15.369], [6.177, 0.885, 15.735], [1.162, 6.058, 17.576], [8.514, 8.328, 15.585], [2.459, 2.461, 14.873], [8.098, 7.208, 12.864], [9.168, 7.68, 14.157], [6.315, 2.695, 17.634], [2.768, 7.806, 15.772], [6.865, 5.115, 12.414], [9.004, 5.802, 17.28]]}, "run_times": ["melt and quench of 2 cells with the learned potential PET-MAD, 64 runs (166 atoms): 2,012 to 7,295 s each on 4 vCPUs (AMD EPYC, Intel Xeon).", "r²SCAN relaxation, 128 runs (166 atoms): 103 to 1,021 s each on 16 vCPUs (AMD EPYC, Intel Xeon).", "HSE06 single point, 4 runs (166 atoms): 735 to 802 s each on 16 vCPUs (AMD EPYC, Intel Xeon)."]}